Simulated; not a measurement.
{"subject": "Diffusion of one W adatom on Cu(100) with Al in a quarter of its top layer", "series": ["Adatoms on Cu(100) with Al in a quarter of its top layer, in which the adatom changes", "W adatoms on Cu(100), with a solute in a quarter of its top layer, in which the solute changes"], "substrate": "The cell has Al₄Cu₇₆ and one adatom, in 10.07 × 10.07 Å at 90°, and is 22.6 Å high. It was cut from the fcc crystal (a = 3.561 Å in r²SCAN+rVV10), with close-packed rows along x, and its lowest 32 atoms are held. The added element's arrangement is a chosen model, p(2×2), and wasn't compared with others, such as mixed, clustered or misfitted ones. The clean slab was relaxed in each semilocal method, also from one random shake, which found nothing lower by over 0.02 eV. No other reconstruction was tried, whatever the real face does.", "method": {"r²SCAN+rVV10": "Plane-wave PAW in the DFT code, with a cutoff of 450 eV (the middle of a smooth one), 3 × 3 k-points centred on Γ, Gaussian smearing of 0.15 eV extrapolated to zero, and a dipole correction. Spin is collinear, with a free moment. Each site and saddle is converged to 0.03 eV/Å on DFT's own forces, and each saddle's DFT curvature along its path is negative or nearly zero, unless a doubt says otherwise. Forces had an SCF tolerance of 1e-6 eV an atom, which is looser than the default. Each energy had the default, and the program's search for lower electronic states.", "PBEsol": "Converged in the same way at its own lattice constant (+0.1%), with a cutoff of 420 eV. r²SCAN+rVV10's points didn't give its barriers, so it had a search of its own, from those paths.", "RPBE": "Converged in the same way at its own lattice constant (+3.2%), with a cutoff of 420 eV. Its points began at r²SCAN+rVV10's, and it had no search of its own for other sites or paths.", "search": "The learned potential PET-MAD-S v1.6.0 and then PET-OMat-S v1.0.0, corrected to this case's 35 r²SCAN+rVV10 points, proposed the structures. From 9 unlike places it found 1 site and traced 2 paths between sites, and 5 exchanges with one surface atom, of which DFT followed the lowest if it came within about 0.6 eV of the hops. Every energy here is DFT's, but which sites a saddle joins, and the stability of each point in other directions, rest on that corrected potential.", "left_out": "The energies have no zero-point or thermal part, and no spin–orbit coupling. The cell is neutral, and the surface has no defects but those named."}, "known_errors": ["No measurement on a strained, capped, alloyed or partly covered metal was compared. Against 87 measured barriers on flat faces, mostly of metals, r²SCAN+rVV10's median error is 26% (0.08 eV), more often too high than too low, which misses our mark of 20%. Between cases that share an adatom or a substrate and differ by over 0.1 eV, it has the right order in 169 of 186 pairs, with a mean error of 47% of the mean difference. The measurements have errors too, and those of different laboratories sometimes differ severalfold. On the 67 that all three have, the median errors are 25% in r²SCAN+rVV10, 26% in PBEsol and 19% in RPBE.", "Against 26 measured adsorption energies of metal atoms, nearly all on metals, r²SCAN+rVV10's median error is 26% (0.53 eV; always guessing the measured median gives 15%), and it binds too strongly in 21. That misses our mark of 10%.", "A harder search from other starts, begun on another potential, was made for 24 random cases of this sort. It changed none of 31 barriers by over 0.03 eV, and 2 more had a value in only one of the searches. Rearranged structures are only met by chance, and it met one over 0.1 eV below the usual search's lowest in 1 of those cases. In one its lowest site was 1.6 eV (20%) higher.", "In 15 random cases on flat metals, two more layers with a finer k-mesh and more vacuum changed barriers by a mean of 0.01 eV (2% of their mean size) and at most 0.03 eV, and adsorption energies by a mean of 0.04 eV (1% or less of their mean size) and at most 0.14 eV. In 1 case the larger cell gave no barrier. In one more the two cells' lowest sites were unlike structures, 2.8 eV apart.", "In 11 random cases on flat metals, a wider cell changed barriers by a mean of 0.01 eV (3% of their mean size) and at most 0.07 eV, and adsorption energies by a mean of 0.04 eV (1% of their mean size) and at most 0.11 eV. In one more the two cells' lowest sites were unlike structures, 1.1 eV apart."], "meanings": "An adsorption energy is from the clean slab and the free atom, and is negative where the atom binds. A barrier for hopping is the highest saddle on the lowest route that was found from the adatom's lowest site to a copy of it, less that site's energy. A structure counts as rearranged, and not as a site, if an atom of the slab has left its place, or if the adatom lies over 2 Å below where it would touch the slab from above (by covalent radii).", "doubts": ["Some of these results are doubtful; see the notes after them."], "energies_eV": {"barrier for hopping, in the easiest direction": {"r²SCAN+rVV10": 0.735, "PBEsol": 0.974, "RPBE": 0.698}, "adsorption energy": {"r²SCAN+rVV10": -3.55, "PBEsol": -4.224, "RPBE": -3.153}, "energy after an exchange, from the adatom's lowest site": {"r²SCAN+rVV10": -1.668}, "adsorption energy in the rearranged structure": {"r²SCAN+rVV10": -4.944}}, "not_found": ["The barrier for exchange with a surface atom isn't given in r²SCAN+rVV10 and RPBE, as r²SCAN+rVV10's lowest route slides a whole endless row of the surface, which only so small a cell allows. That route's top lies 0.32 and 0.31 eV above the site.", "The barrier for exchange with a surface atom isn't given in PBEsol, as PBEsol's lowest route slides a whole endless row of the surface, which only so small a cell allows. That route's top lies 0.33 eV above the site."], "agreement_between_methods": ["The barrier for hopping spans 0.276 eV among these 3 methods, or 34% of their mean size.", "The adsorption energy spans 1.071 eV among these 3 methods, or 29% of their mean size.", "They agree on the sign of each energy that more than one of them gives."], "rates_per_second": {"about": "At 25, 100, 250 and 400 °C, for crossing one copy of that saddle from the site that its barrier counts from, by transition-state theory with no tunnelling or recrossing. Every method takes r²SCAN+rVV10's prefactors, which treat the adatom alone, on a held slab, as a quantum harmonic oscillator. The prefactors haven't been checked against measurements, and an error of 0.1 eV in a barrier changes a rate 49-fold at 25 °C and 5.6-fold at 400 °C.", "hopping, in the easiest direction": {"prefactor": "2.5e12, 2.5e12, 2.5e12, 2.5e12 (from vibrations of 2.3, 2.6 and 3.2 THz at the site, and 2.2 and 3.4 THz across the saddle)", "r²SCAN+rVV10": "9.6e-1, 3.0e2, 2.1e5, 8.0e6", "PBEsol": "8.7e-5, 1.8e-1, 1.0e3, 1.3e5", "RPBE": "4.0e0, 9.5e2, 4.8e5, 1.5e7", "fastest_over_slowest": "4.6e4, 5.3e3, 4.6e2, 1.2e2"}}, "routes_in_r²SCAN+rVV10": {"barrier for hopping, in the easiest direction": "Routes of this height span the whole plane. On the corrected potential one of them has 2 moves, of 2.4 and 2.7 Å, and advances by (0.0, -5.0) Å."}, "sites_and_saddles_in_r²SCAN+rVV10": {"lowest site": {"place": "a fourfold hollow", "nearest_neighbours_A": "1 Cu at 2.50, 2 Cu at 2.52, 1 Al at 2.59", "height_over_the_clean_slab's_outermost_atom_A": 1.72, "most_displaced_atom_of_the_slab": "Al, by 0.09 Å", "adatom's_Bader_charge_e": -0.21, "adatom's_Hirshfeld_moment_muB": 3.22, "cell's_moment_muB": 3.34, "change_in_the_work_function_eV": -0.42, "atoms_around_the_adatom_A": "W 0.00 0.00 0.00; Cu 1.22 -1.22 -1.80; Cu -1.37 -1.19 -1.75; Cu 1.19 1.37 -1.75; Al -1.41 1.41 -1.66; Cu -0.10 0.10 -3.57"}, "saddle of the hop": {"energy_over_the_lowest_site_eV": 0.735, "place": "0.3 Å from a bridge", "nearest_neighbours_A": "1 Cu at 2.41, 1 Al at 2.55", "height_over_the_clean_slab's_outermost_atom_A": 1.92, "most_displaced_atom_of_the_slab": "Cu, by 0.15 Å", "adatom's_Bader_charge_e": -0.25, "adatom's_Hirshfeld_moment_muB": 3.87, "cell's_moment_muB": 3.83, "change_in_the_work_function_eV": -0.47, "adatom's_rough_share_of_the_motion_along_the_path": 0.93, "atoms_around_the_adatom_A": "W 0.00 0.00 0.00; Cu 1.05 0.00 -2.17; Al -1.65 0.00 -1.95; Cu 1.02 2.47 -1.96; Cu 1.01 -2.47 -1.96; Cu -1.49 2.51 -1.96; Cu -1.49 -2.51 -1.96; Al 3.46 0.00 -1.92; Cu -0.28 1.27 -3.80; Cu -0.28 -1.27 -3.80"}, "saddle of the exchange, whose barrier isn't given": {"energy_over_the_lowest_site_eV": 0.324, "nearest_neighbours_A": "1 Cu at 2.48, 1 Cu at 2.51, 1 Cu at 2.54, 1 Al at 2.59", "height_over_the_clean_slab's_outermost_atom_A": 1.66, "most_displaced_atom_of_the_slab": "Cu, by 0.75 Å", "adatom's_Bader_charge_e": -0.22, "adatom's_Hirshfeld_moment_muB": 3.16, "cell's_moment_muB": 3.36, "change_in_the_work_function_eV": -0.35, "adatom's_rough_share_of_the_motion_along_the_path": 0.02, "atoms_around_the_adatom_A": "W 0.00 0.00 0.00; Cu -1.33 -1.15 -1.75; Cu 1.46 -1.19 -1.66; Cu -1.26 1.44 -1.67; Al 1.48 1.40 -1.59; Cu 0.06 0.15 -3.46; Cu 3.84 -0.37 -1.56; Cu 0.04 -2.35 -3.47"}, "end of the exchange": {"energy_over_the_lowest_site_eV": -1.668, "nearest_neighbours_A": "1 Cu at 2.49, 1 Cu at 2.52, 1 Cu at 2.53, 1 Cu at 2.56, 2 Cu at 2.58, 2 Cu at 2.62, 1 Cu at 2.64", "height_over_the_clean_slab's_outermost_atom_A": 0.01, "most_displaced_atom_of_the_slab": "Cu, by 2.47 Å, with its neighbours 2 Cu at 2.43, 1 Al at 2.46, 1 W at 2.49 Å", "place": "in the place of the atom that it pushed out", "adatom's_Bader_charge_e": 0.54, "adatom's_Hirshfeld_moment_muB": 0.0, "change_in_the_work_function_eV": -0.15, "atoms_around_the_adatom_A": "W 0.00 0.00 0.00; Cu -1.33 1.34 1.62; Cu -0.09 -2.52 -0.08; Cu 2.52 0.10 -0.08; Cu 1.20 -1.19 -1.92; Cu -1.33 -1.17 -1.88; Cu 1.17 1.33 -1.87; Cu -2.62 0.09 -0.03; Cu -0.09 2.62 -0.03; Cu -1.33 1.33 -1.85; Al 2.37 -2.36 0.04; Al -2.56 -2.37 0.05; Al 2.38 2.57 0.05; Cu -0.08 0.09 -3.67; Al -2.65 2.66 0.01"}, "rearranged structure": {"energy_over_the_lowest_site_eV": -1.393, "nearest_neighbours_A": "1 Cu at 2.52, 1 Cu at 2.55, 2 Cu at 2.58, 2 Al at 2.59, 2 Cu at 2.59", "height_over_the_clean_slab's_outermost_atom_A": 0.01, "most_displaced_atom_of_the_slab": "Cu, by 2.55 Å, with its neighbours 3 Cu at 2.48, 2 Cu at 2.51, 2 Cu at 2.55, 1 W at 2.55 Å", "adatom's_Bader_charge_e": -0.42, "adatom's_Hirshfeld_moment_muB": 0.4, "cell's_moment_muB": 0.54, "change_in_the_work_function_eV": -0.17, "atoms_around_the_adatom_A": "W 0.00 0.00 0.00; Cu -2.52 0.08 -0.06; Cu 2.55 0.01 -0.07; Cu -1.26 -1.24 -1.88; Cu 1.26 -1.24 -1.88; Al 0.00 2.58 0.08; Cu 1.26 1.27 -1.88; Al 0.01 -2.59 0.08; Cu -1.25 1.28 -1.88; Cu -2.47 -2.46 -0.06; Cu 2.49 -2.47 -0.10; Cu 2.51 2.49 -0.09; Cu -2.51 2.54 -0.09; Cu 0.00 0.01 -3.67"}}, "in_the_other_searches": {"PBEsol": {"lowest site": {"place": "a fourfold hollow", "nearest_neighbours_A": "1 Cu at 2.40, 2 Cu at 2.42, 1 Al at 2.51", "size_of_the_adatom's_moment_muB": 1.42}, "saddle of the easiest hop": {"place": "0.3 Å from a bridge", "nearest_neighbours_A": "1 Cu at 2.34, 1 Al at 2.49", "size_of_the_adatom's_moment_muB": 3.05}}}, "clean_surface": {"work_function_eV": {"r²SCAN+rVV10": 4.65, "PBEsol": 4.62, "RPBE": 4.35}, "top_layer's_d_band_centre_from_the_Fermi_level_eV": {"r²SCAN+rVV10": {"Cu": -2.74}}}, "free_atom": {"moment_muB": {"r²SCAN+rVV10": 6.0, "PBEsol": 6.0, "RPBE": 6.0}, "note": "Each is that method's lowest state, while the real atom has 4 unpaired electrons (by ASE's table)."}, "notes_on_the_results": {"doubts": ["The search met a structure in which the atom has gone beneath the surface, or displaced or reacted with its atoms, and which is 1.39 eV lower in r²SCAN+rVV10 and 1.61 eV lower in PBEsol. So any barriers are those of a metastable adatom, and the barrier to that structure, which wasn't calculated, may be lower.", "At the saddle of the exchange an atom far from the adatom has moved by 0.7 Å, so its energy probably depends on the cell's size.", "The methods give the adatom unlike spins at its lowest site, with 3.2 μB in r²SCAN+rVV10, 1.4 μB in PBEsol and 2.8 μB in RPBE."]}, "run_times": ["r²SCAN+rVV10 relaxation of a bulk metal in the DFT code (1 atoms): 8 s on 8 vCPUs (AMD EPYC).", "r²SCAN+rVV10 relaxation of a clean slab (80 atoms): 361 s on 16 vCPUs (AMD EPYC).", "search for sites and paths on the learned potential PET-MAD-S v1.6.0 (81 atoms): 1,045 s on 8 vCPUs (AMD EPYC).", "r²SCAN+rVV10 single points that steer the search in the DFT code, 10 runs (81 atoms): 120 to 370 s each on 16 vCPUs (AMD EPYC, AMD EPYC 9755, Intel Xeon, Intel Xeon 6975P-C).", "search for sites and paths on the learned potential PET-OMat-S v1.0.0, corrected to the DFT points so far, 17 runs (81 atoms): 157 to 414 s each on 8 vCPUs (AMD EPYC, Intel Xeon).", "r²SCAN+rVV10 points that settle a minimum, and its search for lower states, in the DFT code, 3 runs (81 atoms): 1,071 to 1,992 s each on 16 vCPUs (AMD EPYC, Intel Xeon).", "r²SCAN+rVV10 points that settle a saddle, and its search for lower states, in the DFT code, 3 runs (81 atoms): 678 to 804 s each on 16 vCPUs (AMD EPYC, Intel Xeon, Intel Xeon 6975P-C).", "r²SCAN+rVV10 single point of a clean slab, with the search for lower states, in the DFT code (80 atoms): 420 s on 16 vCPUs (AMD EPYC).", "r²SCAN+rVV10 states of a free atom in the DFT code (1 atoms): 31 s on 8 vCPUs (AMD EPYC).", "r²SCAN+rVV10 single points for the adatom's vibrations in the DFT code, 2 runs (81 atoms): 700 to 971 s each on 16 vCPUs (AMD EPYC 9755, Intel Xeon).", "PBEsol relaxation of a bulk metal in the DFT code (1 atoms): 7 s on 8 vCPUs (AMD EPYC).", "PBEsol relaxation of a clean slab, 2 runs (80 atoms): 18 to 229 s each on 16 vCPUs (AMD EPYC).", "PBEsol single point of a clean slab, with the search for lower states, in the DFT code (80 atoms): 223 s on 16 vCPUs (AMD EPYC).", "PBEsol states of a free atom in the DFT code (1 atoms): 13 s on 8 vCPUs (AMD EPYC).", "PBEsol points that settle a minimum, and its search for lower states, in the DFT code, 3 runs (81 atoms): 494 to 1,361 s each on 16 vCPUs (Intel Xeon, Intel Xeon 6975P-C).", "PBEsol points that settle a saddle, and its search for lower states, in the DFT code, 4 runs (81 atoms): 426 to 659 s each on 16 vCPUs (Intel Xeon 6975P-C).", "PBEsol single points that steer the search in the DFT code, 7 runs (81 atoms): 79 to 265 s each on 16 vCPUs (AMD EPYC, AMD EPYC 9755, Intel Xeon, Intel Xeon 6975P-C).", "PBEsol points that settle a saddle, and its search for lower states, in the DFT code, 4 runs (81 atoms): 37 to 51 s each on one H100.", "RPBE relaxation of a bulk metal in the DFT code (1 atoms): 6 s on 8 vCPUs (AMD EPYC).", "RPBE relaxation of a clean slab, 2 runs (80 atoms): 19 to 221 s each on 16 vCPUs (AMD EPYC).", "RPBE single point of a clean slab, with the search for lower states, in the DFT code (80 atoms): 242 s on 16 vCPUs (AMD EPYC).", "RPBE states of a free atom in the DFT code (1 atoms): 13 s on 8 vCPUs (AMD EPYC).", "RPBE points that settle a minimum, and its search for lower states, in the DFT code (81 atoms): 805 s on 16 vCPUs (AMD EPYC).", "RPBE points that settle a saddle, and its search for lower states, in the DFT code, 2 runs (81 atoms): 878 to 1,696 s each on 16 vCPUs (AMD EPYC, Intel Xeon).", "PBEsol single points that steer the search in the DFT code, 6 runs (81 atoms): 14 to 26 s each on one H100.", "PBEsol points that settle a minimum, and its search for lower states, in the DFT code, 2 runs (81 atoms): 44 s each on one H100."]}